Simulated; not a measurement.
{"formula": "SrCu4In2", "space_group": "I4/mcm", "property": "orbital make-up of the electronic states", "method": {"name": "r²SCAN, with Löwdin's projections of the states", "program": "our DFT code", "known_error": "In our tests on 61 crystals, our DFT code and VASP agreed within 0.05 eV on a centre and 1 point on a share nine times in ten, but another choice of orbitals often changes a share by 10 to 60% of itself, and typically moves a centre by 0.1 eV, or by 0.3 for an early metal's d and 0.7 for a metal's p."}, "notes": ["Our DFT code projects the states on free atoms' orbitals, made orthogonal by Löwdin's method, and our own script averages over energy, so counts and shares are approximate.", "A shell's centre is the mean energy of the middle 80% of its filled states, over all its element's atoms, and its marks are the means around their 10% and 90% points. Its count includes its share of the bonds, so a formally empty shell has one too.", "Energies are from the Fermi level, and states are counted down to −12 eV, or −17 for In 5s and In 5p. A shell may have gaps between its marks, so its centre is a mean and needn't be a level. Weight in a distant band can pull a mark far out, and the centre too.", "Densities of states are of both spins, and are converged to about 5%, except beside narrow peaks and in dips. Those at the Fermi level are averaged over about 0.1 eV, so beside a steep edge they take in its tail.", "The rest of the states lies in shells that aren't named, such as most elements' outer s, or in no orbital, as between the atoms. Most metals' empty p shells aren't projected on, so their neighbours' counts and shares take in part of that weight.", "The empty d shell of Sr is projected on for the shares, and not for the counts.", "The d shell of Sr is wide enough to take in part of the neighbours' states, so its weight at the Fermi level can be too high.", "These states are calculated without spin–orbit coupling, which would split In 5p."], "structure": {"cell": {"a": 8.083, "c": 7.945}, "sites": [["Sr", "4a", 0, 0, 0.25], ["Cu", "16l", 0.1249, 0.6249, 0.1579], ["In", "8h", 0.3282, 0.8282, 0]], "relaxed_in": "r²SCAN", "starting_structure": "a calculated one from the Alexandria database"}, "values": {"filled_shells": {"Cu 3d": {"electrons_per_atom": 9.8, "centre_eV": -3.06, "lower_mark_eV": -4.0, "upper_mark_eV": -2.2}, "In 5s": {"electrons_per_atom": 1.4, "centre_eV": -5.85, "lower_mark_eV": -8.1, "upper_mark_eV": -1.5}, "In 5p": {"electrons_per_atom": 2.9, "centre_eV": -2.57, "lower_mark_eV": -5.7, "upper_mark_eV": -0.3}}, "states_at_the_fermi_level_per_eV_per_atom": 0.45, "mean_states_per_eV_per_atom_in_ranges_from_the_fermi_level": {"−1.5 to 0 eV": 0.44, "−0.3 to 0 eV": 0.46, "0 to 0.3 eV": 0.4, "0 to 1.5 eV": 0.26}, "shares_at_the_fermi_level_percent": {"In 5p": 48, "Sr 4d": 18, "Cu 3d": 17, "In 5s": 3, "the rest": 15}, "states_at_the_fermi_level_per_eV_per_atom_of_its_element": {"Sr 4d": 0.57, "Cu 3d": 0.13, "In 5s": 0.048, "In 5p": 0.74}}, "ground_state": {"method": "r²SCAN", "program": "our DFT code", "energy_above_hull_meV_per_atom": 79, "magnetic_order": "none"}, "notes_on_the_results": {"notes": ["Within 1.5 eV of the Fermi level the density of states, per eV and atom and averaged over about 0.1 eV, is highest (0.51) at −1.35 eV. Within 1.5 eV of the Fermi level it is lowest (0.19) at +1.35 eV."]}, "run_times": {"this_property": ["Our DFT code, r²SCAN single point with density of states, 2 runs (14 atoms, 7×7×7 k-mesh, 12×12×12 k-mesh for the density of states): 39 to 51 s each on 16 vCPUs (Intel Xeon).", "Of these, the runs added for the analysis of the shells (methods run: r²SCAN) used 10 vCPU-minutes.", "Of these, the runs added for the analysis of the Fermi level (methods run: r²SCAN) used 14 vCPU-minutes.", "A calculation may also rest on runs that weren't added for it."]}}